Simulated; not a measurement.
{"formula": "CsNaWF6", "space_group": "P-31c", "property": "electric field gradients and quadrupole couplings", "method": {"name": "r²SCAN+U (U = 3 eV on W)", "program": "dft", "known_error": "In our tests on 74 crystals, none a known magnet or with a U, 83 quadrupole couplings lay typically 10% from the measured ones, but small ones can be far off, and in four salts with nearly degenerate d orbitals Fe's Mössbauer splittings were mostly 1.6 to 3 times too large."}, "notes": ["The gradients are for atoms at rest. Vzz is the tensor's principal value of largest size. A coupling is the size of eQVzz/h, for the isotope's tabulated quadrupole moment Q (Stone, IAEA, INDC(NDS)-0833, 2021).", "Spin–orbit coupling is left out, which can move the gradients at and beside W. In our tests it moved some heavy elements' by next to nothing, and Bi's in Bi₂Se₃ by over half.", "We haven't compared a gradient at W with measurement, so the known error doesn't cover it.", "The gradients are those of the magnetic state, whose order, uneven filling of the orbitals or slight distortion can give a site a gradient or an asymmetry that the structure's symmetry forbids. Where it makes a site's atoms differ, the largest is given. An NQR line leaves out the hyperfine field of that order, which would split it.", "The remaining notes are on the crystal's structure and ground state.", "The gap in r²SCAN+U may be too narrow, but a U on Mo or W can also open a gap in a crystal that is really a metal.", "The magnetic orders were compared without spin–orbit coupling, which is strong on W, and can change which is lowest.", "r²SCAN+U can choose the wrong magnetic order, or give one to a crystal that really has none."], "caution": "The crystal's structure or ground state is in some doubt; see the notes after the results.", "structure": {"cell": {"a": 5.754, "c": 12.863}, "sites": [["Cs", "2b", 0, 0, 0], ["Na", "2c", "1/3", "2/3", 0.25], ["W", "2d", "2/3", "1/3", 0.25], ["F", "12i", 0.0439, 0.395, 0.6609]], "relaxed_in": "r²SCAN+U (U = 3 eV on W)", "starting_structure": "a calculated one from the Alexandria database"}, "values": {"sites": {"Cs": {"Vzz_1e21_V_per_m2": -8.62, "asymmetry": 0.0, "isotope": "133Cs", "quadrupole_coupling_size_MHz": 0.715, "highest_NQR_line_MHz": 0.153}, "Na": {"Vzz_1e21_V_per_m2": 0.41, "asymmetry": 0.0, "Vzz_axis": "along c", "isotope": "23Na", "quadrupole_coupling_size_MHz": 1.03, "highest_NQR_line_MHz": 0.515}, "W": {"Vzz_1e21_V_per_m2": 38.2, "asymmetry": 0.0}, "F": {"Vzz_1e21_V_per_m2": 7.92, "asymmetry": 0.47}}}, "ground_state": {"method": "r²SCAN+U", "program": "dft", "energy_above_hull_meV_per_atom": 37, "magnetic_order": "ferromagnetic", "kind_of_order_is_decided_in_this_method": false}, "notes_on_the_results": {"notes": ["The remaining notes are on the crystal's structure and ground state.", "The magnetic order is undecided, since the lowest states are too close to rank with confidence.", "The electrons with a U may settle in several states, and this is the lowest that a search found in this cell."]}, "run_times": {"this_property": ["r²SCAN+U single point with electric field gradients (18 atoms, 147 k-points, spin-polarised): 13 s on 16 vCPUs (AMD EPYC)."]}}